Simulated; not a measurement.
{"formula": "AuInF6", "space_group": "P4_12_12", "property": "electric field gradients and quadrupole couplings", "method": {"name": "r²SCAN", "program": "dft", "known_error": "These runs use's own PAW data, which differ from the ground state's."}, "notes": ["The gradients are for atoms at rest. Vzz is the tensor's principal value of largest size. A coupling is the size of eQVzz/h, for the isotope's tabulated quadrupole moment Q (Stone, IAEA, INDC(NDS)-0833, 2021). A site's number counts its element's sites in the structure's order.", "Spin–orbit coupling is left out, which can move the gradients at and beside Au and In. In our tests it moved some heavy elements' by next to nothing, and Bi's in Bi₂Se₃ by over half.", "The remaining notes are on the crystal's structure and ground state.", "In our tests on compounds of Rh, Ir, Pd, Pt or Au with oxygen or a halogen, the gap in r²SCAN was typically 30 to 50% narrower than HSE06's, which may itself be too wide.", "With spin–orbit coupling a gap in r²SCAN is usually too narrow, so it needn't be nearer the real one than the gap without."], "caution": "The crystal's structure or ground state is in some doubt; see the notes after the results.", "structure": {"cell": {"a": 5.661, "c": 27.334}, "sites": [["Au", "8b", 0.0082, 0.1693, 0.1175], ["In", "8b", 0.1647, 0.6706, 0.4839], ["F", "4a", 0.149, 0.149, 0], ["F", "4a", 0.5783, 0.5783, 0], ["F", "8b", 0.0069, 0.5653, 0.6625], ["F", "8b", 0.0215, 0.1769, 0.8297], ["F", "8b", 0.0346, 0.8935, 0.0763], ["F", "8b", 0.0547, 0.6172, 0.9991], ["F", "8b", 0.1622, 0.3304, 0.3178]], "relaxed_in": "r²SCAN", "starting_structure": "a guess, made by putting other elements into another crystal's structure, and relaxing or resizing it with learned potentials"}, "values": {"sites": {"Au": {"Vzz_1e21_V_per_m2": -22.0, "asymmetry": 0.26, "Vzz_axis": "at 89° to its shortest bond (to F)", "isotope": "197Au", "quadrupole_coupling_size_MHz": 292, "highest_NQR_line_MHz": 147}, "In": {"Vzz_1e21_V_per_m2": 12.0, "asymmetry": 0.31, "isotope": "115In", "quadrupole_coupling_size_MHz": 224, "highest_NQR_line_MHz": 37.1}, "F1": {"Vzz_1e21_V_per_m2": 13.5, "asymmetry": 0.06}, "F2": {"Vzz_1e21_V_per_m2": 15.6, "asymmetry": 0.06}, "F3": {"Vzz_1e21_V_per_m2": 19.2, "asymmetry": 0.43}, "F4": {"Vzz_1e21_V_per_m2": 22.4, "asymmetry": 0.33}, "F5": {"Vzz_1e21_V_per_m2": 22.7, "asymmetry": 0.27}, "F6": {"Vzz_1e21_V_per_m2": 15.4, "asymmetry": 0.07}, "F7": {"Vzz_1e21_V_per_m2": 22.1, "asymmetry": 0.26}}}, "ground_state": {"method": "r²SCAN", "program": "dft", "energy_above_hull_meV_per_atom": 0, "magnetic_order": "none"}, "notes_on_the_results": {"notes": ["By Löwdin's projections in the DFT code, Au's d orbitals hold 8.83 electrons, and dxy + dx²−y² − (dxz + dyz)/2 − dz² is −0.91, with z along the axis of Vzz. These counts move charge from anions to cations, so they compare only between sites with like neighbours, and to about 0.03 electron. A positive imbalance makes Vzz more positive, but uneven p orbitals, which aren't counted, often outweigh it.", "The gradient at Au is less sure than the known error says. Those of linear gold(I) were 11 to 38% too small, and those of square-planar gold(III) up to 1.9 mm/s off, most of all where the measured one is near zero.", "The remaining notes are on the crystal's structure and ground state.", "The ground state's band edges weren't searched for again with spin–orbit coupling, so its gap with that may be too wide."]}, "run_times": {"this_property": ["r²SCAN single point with electric field gradients (64 atoms, 50 k-points): 2.7 min on 4 vCPUs (Intel Xeon).", "r²SCAN single point (64 atoms, 50 k-points): 1.9 min on 16 vCPUs (Intel Xeon).", "Together these used 41 vCPU-minutes."]}}